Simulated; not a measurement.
{"formula": "AgCd2AlO4", "space_group": "I-42m", "property": "infrared spectrum", "method": {"name": "r²SCAN, from the harmonic vibrations at Γ and the Born charges", "program": "dft", "known_error": "In our tests of r²SCAN on 200 measured infrared and Raman lines of 41 crystals, half of the frequencies were within 1.6% and nine in ten within 7%, soft ones worst, but no intensity was compared with a measurement."}, "notes": ["By symmetry, the optical modes are 2A1 + 2B1, seen in Raman spectra alone; 4B2 + 6E, seen in both Raman and infrared spectra; and A2, seen in neither.", "Only a few kinds of bond are examined in naming a mode's motion, so it may also stretch others.", "The lines are at their harmonic, transverse frequencies. Stability away from Γ wasn't calculated. Intensities are areas, averaged over directions and for a mole of the formula as it's written. A relative one has the largest as 100, and is null where symmetry forbids the line. Brackets give the direction of the field that is absorbed. Only the main shares of the kinetic energy are given.", "The remaining notes are on the crystal's structure and ground state.", "r²SCAN puts Cu's and Ag's filled d levels too high, so such a compound's gap is typically 0.8 to 1.5 eV too narrow, and can close."], "caution": "Some of these results are doubtful; see the notes after them.", "structure": {"cell": {"a": 5.116, "c": 8.756}, "sites": [["Ag", "2a", 0, 0, 0], ["Cd", "4d", 0, 0.5, 0.25], ["Al", "2b", 0, 0, 0.5], ["O", "8i", 0.2011, 0.2011, 0.3854]], "relaxed_in": "r²SCAN", "starting_structure": "a calculated one from the Alexandria database"}, "values": {"infrared_active_lines": 10, "strongest_line_cm-1": null}, "ground_state": {"method": "r²SCAN", "program": "dft", "energy_above_hull_meV_per_atom": 93, "magnetic_order": "none"}, "notes_on_the_results": {"notes": ["In r²SCAN the gap is only 0.28 eV, under the 0.3 eV that we ask of an infrared spectrum. So the spectrum's numbers are only as calculated, and none but the number of lines counts as a value.", "The second strongest line, at 458 cm⁻¹, is 96% as strong as the strongest, so a small error could make them change places.", "The Born charges, as means over directions and each element's atoms, are 1.30 for Ag, 2.35 for Cd, 2.43 for Al and −2.11 for O."]}, "run_times": {"this_property": ["r²SCAN DFPT Γ-point phonons, permittivity and Born charges with their ground state (8 atoms, 300 k-points, 9×9×9 k-mesh for the density and further k-points of its own for the field's response): 67 s on 16 vCPUs (AMD EPYC).", "r²SCAN DFPT Γ-point phonons with their ground state (8 atoms, 12×12×12 k-mesh): 79 s on 16 vCPUs (AMD EPYC).", "Together these used 39 vCPU-minutes."]}}